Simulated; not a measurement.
{"formula": "Mg6Al7", "space_group": "R-3m", "property": "electron–phonon coupling and superconductivity", "method": {"name": "Harmonic phonons and their coupling to the electrons by linear response in r²SCAN, without spin–orbit coupling, and then the isotropic Eliashberg equations, with an assumed μ* of 0.13, the conventional value (arXiv:cond-mat/9604124), which we take at the phonons' root mean square energy", "program": "dft", "known_error": "In our tests on 39 superconductors it gave 0.3 to 5.5 times the measured transition temperature, and typically 1.3 times, on 20 its λ was typically 1.5 times the value inferred from experiment, and a few metals that hardly superconduct, or don't, got transitions of up to 12 K."}, "notes": ["The mesh of phonons stands for a supercell 16 Å wide. The electrons' smearing of 0.4 eV, with which the phonons were calculated, can hide a weak charge-density wave. For the sums over the Fermi surface, the phonons and their coupling were interpolated onto a much denser mesh.", "A transition temperature of zero means that none was found down to 0.1 K.", "Our own script gets the gap at 0 K, which is Δ and not 2Δ, from the isotropic transition by Mitrović's fit, the coherence length from that gap, and the penetration depth from λ and the plasma energy, as means over directions for a crystal without defects."], "caution": "Some of these results are doubtful; see the notes after them.", "structure": {"cell": {"a": 5.403, "c": 29.415}, "sites": [["Mg", "6c", 0, 0, 0.1656], ["Mg", "6c", 0, 0, 0.3488], ["Mg", "6c", 0, 0, 0.4515], ["Al", "3a", 0, 0, 0], ["Al", "18h", 0.1653, 0.8347, 0.7424]], "relaxed_in": "r²SCAN", "starting_structure": "a calculated one from the Alexandria database"}, "values": {"electron_phonon_coupling_lambda": 0.39, "lambda_by_the_element_that_moves": {"Mg": 0.17, "Al": 0.22}, "three_lowest_branches_share_of_lambda_percent": 18, "most_strongly_coupled_share_of_the_zone_that_gives_half_of_lambda_percent": 48, "superconducting_temperature_K": 0.29, "superconducting_temperature_at_other_mu_star_K": {"0.10": 0.75, "0.16": 0}, "superconducting_temperature_anisotropic_K": 0.29, "superconducting_temperature_by_mcmillans_formula_K": 0.35, "superconducting_temperature_by_allen_and_dynes_formula_K": 0.36, "superconducting_gap_meV": 0.045, "london_penetration_depth_nm": 36, "coherence_length_nm": 3200, "sommerfeld_coefficient_with_phonon_enhancement_mJ_per_K2_per_mol_of_formula_units": 15, "states_of_both_spins_at_fermi_level_per_eV_per_atom": 0.36, "plasma_energy_eV": 6.5, "root_mean_square_fermi_speed_1e6_m_per_s": 0.94, "coupling_weighted_logarithmic_mean_phonon_energy_meV": 21, "coupling_weighted_root_mean_square_phonon_energy_meV": 26, "lambda_times_mean_square_phonon_energy_meV2": 260, "phonon_energy_below_which_half_of_lambda_lies_meV": 24, "highest_phonon_energy_meV": 51}, "ground_state": {"method": "r²SCAN", "program": "dft", "energy_above_hull_meV_per_atom": 4, "magnetic_order": "none"}, "notes_on_the_results": {"notes": ["The anisotropic transition temperature is from equations that let the gap vary over the Fermi surface, and follow the density of states away from the Fermi level. At a quarter of that temperature, the middle 90% of the states at the Fermi level have gaps of 0.038 to 0.049 meV, a spread of 25% of their mean. With a transition under 1 K, that spread is unsure, and isn't among the values.", "With an eighth of the points on the mesh for the Fermi surface, λ comes out within 1%, and the transition within 0.1 K. The full mesh's density of states is within 3% of the converged one. The phonons' own mesh wasn't refined. At q = (0, 0, 1.5) and q = (0.5, 0, 0.5) in the reciprocal axes of the cell that is given, where a distortion would double the primitive cell, the phonons are merely interpolated, so an instability there could be missed."]}, "run_times": {"this_property": ["r²SCAN single point, 2 runs (13 atoms): 5 s (49 k-points) and 27 s (400 k-points) on 4 vCPUs (Intel Xeon).", "r²SCAN relaxation (13 atoms, 196 k-points, 4 steps): 5 s on 16 vCPUs (Intel Xeon).", "r²SCAN DFPT electron–phonon coupling with its ground state, Boltzmann resistivity and Eliashberg equations (13 atoms, 128 k-points, 16-point q-mesh, 3,456-point fine k- and q-mesh): 28 min on 60 vCPUs (Intel Xeon).", "Together these used 28 vCPU-hours."]}}